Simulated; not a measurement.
{"formula": "Mg2Ni2Cu", "space_group": "P4/mbm", "property": "Bader charges", "method": {"name": "r²SCAN, with Bader's analysis of the density", "program": "our DFT code", "known_error": "In our tests on over 100 crystals, our DFT code's and VASP's mean charges of an element differed by 0.01 e in the median, and by about 0.3 e at most, in perchlorates, where our DFT code's match a calculation with all the electrons."}, "notes": ["A Bader charge is not an oxidation state: in a salt it's usually smaller, and in an alloy it also counts how the atoms share the space.", "Our own script averages the atoms' charges, and gives any maximum of the density on a bond between two like atoms of a non-metal or metalloid to those atoms.", "Electrons between the atoms, as in an electride, count as an atom's unless the density has a maximum there."], "structure": {"cell": {"a": 6.058, "c": 3.883}, "sites": [["Mg", "4g", 0.1736, 0.6736, 0], ["Ni", "4h", 0.3691, 0.8691, 0.5], ["Cu", "2b", 0, 0, 0.5]], "relaxed_in": "r²SCAN", "starting_structure": "a calculated one from the Alexandria database"}, "values": {"mean_charges_e": {"Mg": 1.56, "Ni": -1.25, "Cu": -0.62}, "mean_basin_volumes_Å3": {"Mg": 6.0, "Ni": 20.5, "Cu": 18.4}}, "ground_state": {"method": "r²SCAN", "program": "our DFT code", "energy_above_hull_meV_per_atom": 97, "magnetic_order": "none"}, "run_times": {"this_property": ["Our DFT code, r²SCAN single point with Bader charges (10 atoms, 576 k-points): 57 s on 4 vCPUs (Intel Xeon)."]}}